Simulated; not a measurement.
{"formula": "Ca2PdNbO6", "space_group": "P2_1/m", "property": "effective masses", "method": {"name": "r²SCAN without spin–orbit coupling or phonons, as the bare bands' conductivity masses, averaged over each edge's carriers at 300 K", "program": "The DFT code and BoltzTraP2 26.3.1", "known_error": "We have no test on magnets, whose masses depend strongly on the functional."}, "notes": ["A carrier's mass is the harmonic mean over directions.", "The distance to the next band is the least at one k-point, among the states within 0.1 eV of the edge.", "The moments are held in their order, which a real crystal may have lost at 300 K. Another order, even of nearly the same energy, can halve or double a heavy mass.", "The remaining notes are on the crystal's structure and ground state.", "r²SCAN can choose the wrong magnetic order, or give one to a crystal that really has none."], "caution": "Some of these results are doubtful; see the notes after them.", "structure": {"cell": {"a": 5.492, "b": 7.67, "c": 5.752, "beta": 93.1}, "sites": [["Ca", "2e", 0.0049, 0.25, 0.4283], ["Ca", "2e", 0.4727, 0.25, 0.9445], ["Pd", "2a", 0, 0, 0], ["Nb", "2d", 0.5, 0, 0.5], ["O", "2e", 0.6001, 0.25, 0.5348], ["O", "2e", 0.883, 0.25, 0.0388], ["O", "4f", 0.2155, 0.0501, 0.6794], ["O", "4f", 0.3079, 0.0526, 0.2059]], "relaxed_in": "r²SCAN", "starting_structure": "a calculated one from the Open Quantum Materials Database"}, "values": {"electron_mass_mₑ": 1.4, "electron_masses_by_direction_mₑ": {"along [101]": 0.84, "along b": 1.2, "at 3° from [10−1]": 22}, "electron_density_of_states_mass_mₑ": 3.0, "effective_density_of_conduction_states_at_300_K_per_cm3": 1.3e+20, "distance_to_the_next_conduction_band_of_its_spin_eV": 0.25, "hole_mass_mₑ": 2.0, "hole_masses_by_direction_mₑ": {"at 20° from [10−1]": 0.82, "at 22° from [101]": 6.6, "along b": 7.1}, "hole_density_of_states_mass_mₑ": 3.1, "effective_density_of_valence_states_at_300_K_per_cm3": 1.4e+20, "distance_to_the_next_valence_band_of_its_spin_eV": 0.0}, "ground_state": {"method": "r²SCAN", "program": "dft", "energy_above_hull_meV_per_atom": 63, "magnetic_order": "antiferromagnetic"}, "notes_on_the_results": {"notes": ["The gap of these bands, 0.43 eV, is well under HSE06's, 1.58, but HSE06 can overstate the gaps of such compounds, so either may be the nearer.", "The real crystal may be a metal, without these band edges.", "The magnetic cell is twice as large as the crystal's primitive cell. That folds the bands, so the next band can be the same one, brought from another wavevector.", "The remaining notes are on the crystal's structure and ground state.", "Without a U, the gap in r²SCAN of a compound with moments on an open d shell can be several times too narrow."]}, "run_times": {"this_property": ["r²SCAN single point with band energies, 7 runs (40 atoms, 210 k-points, spin-polarised): from 71 s (bands at 1 k-point) to 4.1 min (bands at 259 k-points) on 16 vCPUs (AMD EPYC), summing to 17 min.", "BoltzTraP2, band interpolation and Boltzmann transport (40 atoms, 10 bands, 524 irreducible k-points): 14 s on 4 vCPUs (AMD EPYC).", "Together these used 4.6 vCPU-hours."]}}